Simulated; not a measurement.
{"formula": "BaCu3GaS4", "space_group": "P3_221", "property": "band gap under pressure", "method": {"name": "r²SCAN, from cells of slightly less and more volume with the shape and atoms relaxed, at 0 K", "program": "dft", "known_error": "In our tests of r²SCAN on nine mostly stiff crystals without moments, the gap's dE/d ln V was on average 1.0 eV from the measured one and its dE/dP 7 meV per GPa, though a soft crystal's error per GPa can be many times that."}, "notes": ["The remaining notes are on the crystal's structure and ground state.", "r²SCAN puts Cu's and Ag's filled d levels too high, so such a compound's gap is typically 0.6 to 1.1 eV too narrow, and can close."], "structure": {"cell": {"a": 6.316, "c": 15.539}, "sites": [["Ba", "3a", 0.4603, 0, "2/3"], ["Cu", "3b", 0.7879, 0, "1/6"], ["Cu", "6c", 0.0693, 0.4518, 0.5833], ["Ga", "3b", 0.2813, 0, "1/6"], ["S", "6c", 0.0393, 0.5387, 0.9441], ["S", "6c", 0.1137, 0.7904, 0.5017]], "relaxed_in": "r²SCAN", "starting_structure": "a calculated one from the Open Quantum Materials Database"}, "values": {"gap_slope_with_pressure_meV_per_GPa": 50.4, "gap_slope_with_log_volume_eV": -3.6, "least_direct_gap_slope_with_log_volume_eV": -3.6, "hydrostatic_bulk_modulus_GPa": 71.4}, "ground_state": {"method": "r²SCAN", "program": "dft", "energy_above_hull_meV_per_atom": 8, "band_gap_eV": 1.48, "magnetic_order": "none"}, "notes_on_the_results": {"notes": ["With 2% less and more volume (steps of 0.02 in ln V), and the shape and atoms relaxed, the pressure changes by +1.50 and −1.36 GPa, which is a bulk modulus of 71.4 GPa. Each 1% of volume changes a by 0.35% and c by 0.30%.", "The r²SCAN gap changes by +73 meV when squeezed and by −71 meV when stretched, so dE/d ln V is −3.60 eV and dE/dP is 50.4 meV per GPa.", "The gap stays direct, so the least direct gap has nearly the same slope."]}, "run_times": {"this_property": ["r²SCAN relaxation in a fixed cell, 5 runs (27 atoms, 72 k-points): from 21 s (2 steps) to 37 s (4 steps) on 16 vCPUs (AMD EPYC), summing to 2.5 min.", "r²SCAN single point with band energies, 3 runs (27 atoms, 36 k-points, bands at 20 k-points): 12 to 22 s each on 16 vCPUs (AMD EPYC), summing to 50 s.", "Together these used 54 vCPU-minutes."]}}